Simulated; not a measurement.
{"formula": "Sr2YTaO6", "space_group": "P2_1/c", "property": "lattice thermal conductivity", "of": {"temperature_K": 300}, "method": {"name": "the phonons' Boltzmann equation with three-phonon, four-phonon and isotope scattering, and wave-like tunnelling between branches, on forces from r²SCAN", "program": "The DFT code, phono3py 4.13 and FourPhonon 1.3, with our own scripts for the force constants", "known_error": "In our test of r²SCAN near 300 K on 44 crystals that are bonded in three dimensions, it lay typically 13% above single crystals' measured values and 50% above polycrystals', and one in ten was off by a factor of 2."}, "notes": ["The conductivity is a mean over directions, for the perfect lattice as it is at 0 K, whether or not that survives to this temperature.", "The force constants were fitted to the forces in 70 randomly displaced supercells, with Born charges found by perturbation theory with r²SCAN.", "The strongest bonds set the cubic forces' share, which says little of a loosely held atom.", "The carriers' medians are weighted by the heat that each mode carries, and that of the free path needn't be the product of the other two. These medians follow whichever modes still carry the heat, so more scattering can raise them.", "Branches are counted from the lowest at each wavevector.", "The phonons' mesh has 315 wavevectors, and a listed mode's share of the heat is that of all its equivalent wavevectors together. The modes nearest Γ also stand for the longer waves that the mesh misses, so their shares, and those of the lowest frequencies, depend on the mesh.", "Tunnelling between branches is in the conductivity, and is left out of the shares of the heat and of the medians.", "The grains' walls are taken to scatter every phonon. The values by axis within one grain have the bulk crystal's tunnelling.", "Wavevectors q are in the reciprocal axes of the conventional cell.", "The values leave out spin–orbit coupling.", "The remaining notes are on the crystal's structure and ground state.", "In a wide-gap oxide of Ti, V, Nb, Ta, Mo or W, the gap in r²SCAN is typically 0 to 15% below the measured edge of absorption, by our tests."], "structure": {"cell": {"a": 5.808, "b": 5.883, "c": 10.069, "beta": 125.03}, "sites": [["Sr", "4e", 0.258, 0.0362, 0.7497], ["Y", "2a", 0, 0, 0], ["Ta", "2d", 0.5, 0, 0.5], ["O", "4e", 0.1848, 0.0237, 0.2655], ["O", "4e", 0.2678, 0.6973, 0.041], ["O", "4e", 0.3502, 0.226, 0.0447]], "relaxed_in": "r²SCAN", "starting_structure": "a measured one from the Crystallography Open Database"}, "values": {"conductivity_W_per_m_K": 3.1, "conductivity_by_axis_W_per_m_K": {"a": 3.0, "b": 3.0, "c": 3.2}, "principal_conductivities_W_per_m_K": [3.0, 3.0, 3.3], "isotopically_pure_conductivity_W_per_m_K": 3.1, "conductivity_in_100_nm_grains_W_per_m_K": 2.4, "conductivity_by_axis_within_one_100_nm_grain_W_per_m_K": {"a": 2.4, "b": 2.3, "c": 2.5}, "frequency_below_which_heat_is_carried_in_100_nm_grains_cm-1": {"50%": 70, "90%": 250}, "percent_of_heat_by_the_lowest_three_branches_in_100_nm_grains": 60, "lattice_thermal_diffusivity_mm2_per_s": 1.3, "isochoric_heat_capacity_MJ_per_m3_K": 2.41, "heat_carriers": {"median_free_path_nm": 26, "median_speed_km_per_s": 2.8, "median_lifetime_ps": 7.8, "percent_of_heat_capacity_that_carries_half_the_heat": 0.51}, "frequency_below_which_heat_is_carried_cm-1": {"50%": 60, "90%": 201}, "percent_of_heat_by_frequency_cm-1": {"0 to 50": 39, "50 to 100": 36, "100 to 150": 12, "150 to 200": 3, "200 to 250": 3, "250 to 300": 2, "300 to 350": 2, "over 350": 3}, "percent_of_heat_by_branch": {"1": 23, "2": 21, "3": 27, "4": 2, "5": 1, "6": 1, "7 to 60": 26}, "modes_that_carry_the_most_heat": [{"branch": 3, "at": "q = (1/9, 0, 0)", "equivalent_wavevectors": 2, "frequency_cm-1": 47, "speed_km_per_s": 5.8, "lifetime_ps": 19, "percent_of_heat": 4.0}, {"branch": 3, "at": "q = (1/9, 0, −1/5)", "equivalent_wavevectors": 2, "frequency_cm-1": 45, "speed_km_per_s": 6.0, "lifetime_ps": 18, "percent_of_heat": 3.8}, {"branch": 3, "at": "q = (0, 1/7, 1/5)", "equivalent_wavevectors": 4, "frequency_cm-1": 70, "speed_km_per_s": 5.8, "lifetime_ps": 10, "percent_of_heat": 3.8}, {"branch": 3, "at": "q = (1/9, 1/7, −1/5)", "equivalent_wavevectors": 4, "frequency_cm-1": 67, "speed_km_per_s": 5.6, "lifetime_ps": 8.8, "percent_of_heat": 3.1}, {"branch": 3, "at": "q = (0, 0, 1/5)", "equivalent_wavevectors": 2, "frequency_cm-1": 51, "speed_km_per_s": 6.1, "lifetime_ps": 13, "percent_of_heat": 3.0}, {"branch": 3, "at": "q = (0, 1/7, 0)", "equivalent_wavevectors": 2, "frequency_cm-1": 49, "speed_km_per_s": 5.6, "lifetime_ps": 13, "percent_of_heat": 2.9}, {"branch": 3, "at": "q = (1/9, 1/7, 0)", "equivalent_wavevectors": 4, "frequency_cm-1": 70, "speed_km_per_s": 5.5, "lifetime_ps": 7.2, "percent_of_heat": 2.5}, {"branch": 1, "at": "q = (0, 1/7, 0)", "equivalent_wavevectors": 2, "frequency_cm-1": 28, "speed_km_per_s": 3.3, "lifetime_ps": 31, "percent_of_heat": 2.5}], "heat_capacity_weighted_anharmonic_linewidth_percent_of_frequency": 3.1, "cubic_forces_at_classical_thermal_displacements_percent_of_harmonic": 15, "four_phonon_percent_of_heat_carrying_phonons_scattering": 11, "tunnelling_percent_of_conductivity": 16}, "ground_state": {"method": "r²SCAN", "program": "dft", "energy_above_hull_meV_per_atom": 0, "magnetic_order": "none"}, "notes_on_the_results": {"notes": ["The direction of the lowest principal value lies along b.", "The conductivity would be 11% higher without four-phonon scattering, and unchanged in the relaxation-time approximation.", "Our own correction for the longest sound waves, which phono3py's mesh samples poorly, gives 15% of the conductivity.", "Tunnelling isn't calculated again for the mean values without four-phonon scattering, with one isotope of each element and in grains, but is held at 0.49 W/(m K).", "By the fitted force constants, the lowest optical mode at Γ is 86 cm⁻¹, with 42% of its kinetic energy on Ta, 36% on Sr and 15% on O; and the lowest mode of the waves that double the cell, at q = (0, 0, 1/2), is 62 cm⁻¹, moving the atoms mostly along a, with 35% of its kinetic energy on Sr, 32% on Ta, 17% on Y and 16% on O.", "A separate calculation of its harmonic spectrum, by frozen waves, found no imaginary mode at its own wavevectors."]}, "run_times": {"this_property": ["Drawing of randomly displaced supercells: 2 s on 4 vCPUs (AMD EPYC).", "r²SCAN single point, 64 runs: from 14 s (60 atoms, 4 k-points) to 2.5 min (80 atoms, 2×2×2 k-mesh) on 4 vCPUs, summing to 38 min.", "r²SCAN single point, 8 runs: from 7 s (80 atoms, 3 k-points) to 2.0 min (100 atoms, 2×2×2 k-mesh) on 16 vCPUs, summing to 3.5 min.", "r²SCAN single point, 2 runs (100 atoms, 9 k-points): 3 s each on one H100 GPU.", "r²SCAN DFPT permittivity and Born charges with their ground state (20 atoms, 36 k-points, further k-points of its own for the field's response): 14 s on 16 vCPUs (Intel Xeon).", "phono3py and FourPhonon, phonon Boltzmann transport with three-phonon scattering and randomly sampled four-phonon processes, after a fit of force constants to given forces (20 atoms, 315 three-phonon q-points): 6.0 min on 16 vCPUs (AMD EPYC).", "Together these used 5.1 vCPU-hours and 7 s of an H100."]}}